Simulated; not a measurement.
{"formula": "Cu2ZrBr6", "space_group": "R-3", "property": "effective masses", "method": {"name": "r²SCAN+rVV10 without spin–orbit coupling or phonons, as the bare bands' conductivity masses, averaged over each edge's carriers at 300 K", "program": "The DFT code and BoltzTraP2 26.3.1"}, "notes": ["A carrier's mass is the harmonic mean over directions.", "The distance to the next band is the least at one k-point, among the states within 0.1 eV of the edge.", "Coordinates of k are in the reciprocal axes of the conventional cell.", "The remaining notes are on the crystal's structure and ground state.", "r²SCAN binds monovalent Cu in halides too weakly against divalent Cu and the metal, by 0.3 to 0.5 eV for each Cu atom in our tests against measurement. So it makes the real CuCl, CuBr and CuI unstable, and halides with less Cu too stable.", "r²SCAN+rVV10 puts Cu's and Ag's filled d levels too high, so such a compound's gap is typically 1 to 2 eV too narrow, and can close."], "caution": "Some of these results are doubtful; see the notes after them.", "values": {"electron_mass_mₑ": 1.9, "electron_masses_by_direction_mₑ": {"in the ab plane": 1.3, "along c": 24}, "electron_density_of_states_mass_mₑ": 6.5, "effective_density_of_conduction_states_at_300_K_per_cm3": 4.1e+20, "conduction_bottom_at": "zone-boundary point k = (0.5, 0, 0.5)", "distance_to_the_next_conduction_band_eV": 0.14, "hole_mass_mₑ": 2.4, "hole_masses_by_direction_mₑ": {"in the ab plane": 1.6, "along c": 21}, "hole_density_of_states_mass_mₑ": 6.4, "effective_density_of_valence_states_at_300_K_per_cm3": 4.1e+20, "valence_top_at": "Γ", "distance_to_the_next_valence_band_eV": 0.0}, "structure": {"cell": {"a": 6.662, "c": 18.773}, "sites": [["Cu", "6c", 0, 0, 0.2581], ["Zr", "3a", 0, 0, 0], ["Br", "18f", 0.0172, 0.3289, 0.083]], "relaxed_in": "r²SCAN+rVV10", "starting_structure": "a calculated one, made by putting other elements into a structure from the Materials Project or the Crystallography Open Database and relaxing it with the learned potential PET-OMat"}, "ground_state": {"method": "r²SCAN+rVV10", "program": "dft", "energy_above_hull_meV_per_atom": 33, "magnetic_order": "none"}, "notes_on_the_results": {"notes": ["The gap of these bands, 1.47 eV, is well under HSE06's with spin–orbit coupling, 2.52, so their edges may be other states than the real ones, or have other shapes."], "on_the_method": {"known_error": "These bands' gap is far from HSE06's, which our tests don't cover, and a light band's mass can then be off by a factor of two or more."}}, "run_times": {"this_property": ["r²SCAN+rVV10 single point with band energies, 2 runs (9 atoms, 50 k-points): 6 s (bands at 1 k-point) and 10 s (bands at 43 k-points) on 4 vCPUs (Intel Xeon).", "r²SCAN+rVV10 single point with band energies, 4 runs (9 atoms, 50 k-points): from 6 s (bands at 290 k-points) to 16 s (bands at 320 k-points) on 16 vCPUs, summing to 48 s.", "BoltzTraP2, band interpolation and Boltzmann transport (9 atoms, 7 bands, 558 irreducible k-points): 10 s on 4 vCPUs (AMD EPYC).", "Together these used 15 vCPU-minutes."]}}